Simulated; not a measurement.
{"formula": "Sr2Pt4BiSb3", "space_group": "P-4m2", "property": "orbital make-up of the electronic states", "method": {"name": "r²SCAN, with Löwdin's projections of the states", "program": "our DFT code", "known_error": "In our tests on 61 crystals, our DFT code and VASP agreed within 0.05 eV on a centre and 1 point on a share nine times in ten, but another choice of orbitals often changes a share by 10 to 60% of itself, and typically moves a centre by 0.1 eV, or by 0.3 for an early metal's d and 0.7 for a metal's p."}, "notes": ["Our DFT code projects the states on free atoms' orbitals, made orthogonal by Löwdin's method, and our own script averages over energy, so counts and shares are approximate.", "A shell's centre is the mean energy of the middle 80% of its filled states, over all its element's atoms, and its marks are the means around their 10% and 90% points. Its count includes its share of the bonds, so a formally empty shell has one too.", "Energies are from the Fermi level, and states are counted down to −12 eV, or −17 for Bi 6s, Bi 6p, Sb 5s and Sb 5p. A shell may have gaps between its marks, so its centre is a mean and needn't be a level. Weight in a distant band can pull a mark far out, and the centre too.", "Densities of states are of both spins, and are converged to about 5%, except beside narrow peaks and in dips. Those at the Fermi level are averaged over about 0.1 eV, so beside a steep edge they take in its tail.", "The rest of the states lies in shells that aren't named, such as most elements' outer s, or in no orbital, as between the atoms. Most metals' empty p shells aren't projected on, so their neighbours' counts and shares take in part of that weight.", "The empty d shell of Sr is projected on for the shares, and not for the counts.", "The d shell of Sr is wide enough to take in part of the neighbours' states, so its weight at the Fermi level can be too high.", "These states are calculated without spin–orbit coupling, which would split Bi 6p, Pt 5d and Sb 5p."], "values": {"filled_shells": {"Pt 5d": {"electrons_per_atom": 9.2, "centre_eV": -3.41, "lower_mark_eV": -5.1, "upper_mark_eV": -1.6}, "Bi 6s": {"electrons_per_atom": 1.8, "centre_eV": -11.27, "lower_mark_eV": -12.8, "upper_mark_eV": -3.5}, "Bi 6p": {"electrons_per_atom": 3.3, "centre_eV": -3.8, "lower_mark_eV": -7.1, "upper_mark_eV": -0.8}, "Sb 5s": {"electrons_per_atom": 1.7, "centre_eV": -9.99, "lower_mark_eV": -11.2, "upper_mark_eV": -3.5}, "Sb 5p": {"electrons_per_atom": 3.6, "centre_eV": -3.83, "lower_mark_eV": -6.1, "upper_mark_eV": -0.6}}, "states_at_the_fermi_level_per_eV_per_atom": 0.39, "mean_states_per_eV_per_atom_in_ranges_from_the_fermi_level": {"−1.5 to 0 eV": 0.55, "−0.3 to 0 eV": 0.47, "0 to 0.3 eV": 0.4, "0 to 1.5 eV": 0.35}, "shares_at_the_fermi_level_percent": {"Sb 5p": 30, "Pt 5d": 29, "Sr 4d": 16, "Bi 6p": 9, "Sb 5s": 4, "Bi 6s": 1, "the rest": 10}, "states_at_the_fermi_level_per_eV_per_atom_of_its_element": {"Sr 4d": 0.32, "Pt 5d": 0.29, "Bi 6s": 0.033, "Bi 6p": 0.37, "Sb 5s": 0.055, "Sb 5p": 0.39}}, "structure": {"cell": {"a": 4.733, "c": 10.673}, "sites": [["Sr", "2g", 0, 0.5, 0.2364], ["Pt", "1a", 0, 0, 0], ["Pt", "1b", 0.5, 0.5, 0], ["Pt", "2g", 0, 0.5, 0.6331], ["Bi", "1c", 0.5, 0.5, 0.5], ["Sb", "1d", 0, 0, 0.5], ["Sb", "2g", 0, 0.5, 0.8775]], "relaxed_in": "r²SCAN", "starting_structure": "a calculated one from the Alexandria database"}, "ground_state": {"method": "r²SCAN", "program": "our DFT code", "energy_above_hull_meV_per_atom": 12, "magnetic_order": "none"}, "notes_on_the_results": {"notes": ["Within 1.5 eV of the Fermi level the density of states, per eV and atom and averaged over about 0.1 eV, is highest (0.72) at −1.00 eV. Within 1.5 eV of the Fermi level it is lowest (0.23) at the upper end of that range."]}, "run_times": {"this_property": ["Our DFT code, r²SCAN single point with density of states, 2 runs (10 atoms, 256 k-points, 1,176-point k-mesh for the density of states): 34 to 38 s each on 16 vCPUs (AMD EPYC).", "Of these, the runs added for the analysis of the shells (methods run: r²SCAN) used 9.1 vCPU-minutes.", "Of these, the runs added for the analysis of the Fermi level (methods run: r²SCAN) used 10 vCPU-minutes.", "A calculation may also rest on runs that weren't added for it."]}}